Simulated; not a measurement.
{"formula": "Bi2Se2S", "space_group": "R3m", "property": "point defect", "of": {"defect": "interstitial H"}, "method": {"name": "HSE06 supercell at one k-point, with the atoms held where r²SCAN+rVV10 left them after a search in PBEsol, and corrected for its size", "program": "VASP 6.6.1, with our DFT code for the band gap and the permittivities, and pydefect 0.10.1 for the correction", "known_error": "Hydrogen's levels were 0.09 eV from measured ones on average in eight semiconductors."}, "notes": ["Charges from +1 to −1 were calculated, in a supercell of 50 atoms whose images lie 10.9 Å apart. There, at one mean-value k-point, away from Γ, VASP relaxed twelve defect structures with PBEsol, and then, with r²SCAN+rVV10, the best at each charge that the defect held. A relaxation stops, often at its first step in the second functional, once it is predicted to gain under 4 meV more in the first or 8 meV in the second, and that gain is counted. One that runs out of steps may have up to 50 meV left. The size correction (after Kumagai and Oba) uses a static permittivity of 13 to 83 by axis.", "Only its likeliest places were calculated, so a lower one may have been missed. Only the nearest neighbours are listed, so longer bonds may be left out.", "A shallow level's depth isn't the hybrid's own, since the model takes its mass and permittivity from the study in r²SCAN.", "The remaining notes are on the crystal's structure and ground state.", "The ground state's two gaps alone don't show whether spin–orbit coupling has inverted the bands.", "Without spin–orbit coupling, the gap in r²SCAN+rVV10 of a compound of Pb, Bi or Po can be far wider than the real one, as it is in PbTe and Bi₂Te₃.", "With spin–orbit coupling a gap in r²SCAN+rVV10 is usually too narrow, unless the bands are inverted, so it needn't be nearer the real one than the gap without."], "caution": "Some of these results are doubtful; see the notes after them.", "values": {"host_band_gap_eV": 1.11, "stable_charges": [1, 0], "transition_levels": [{"charges": "+1/0", "above_valence_band_eV": 1.11, "below_conduction_band_eV": 0.0, "kind": "shallow donor"}]}, "structure": {"cell": {"a": 4.104, "c": 28.899}, "sites": [["Bi", "3a", 0, 0, 0], ["Bi", "3a", 0, 0, 0.1981], ["Se", "3a", 0, 0, 0.3876], ["Se", "3a", 0, 0, 0.5985], ["S", "3a", 0, 0, 0.8168]], "relaxed_in": "r²SCAN+rVV10", "starting_structure": "a calculated one from the Open Quantum Materials Database"}, "ground_state": {"method": "r²SCAN+rVV10", "program": "our DFT code", "energy_above_hull_meV_per_atom": 23, "magnetic_order": "none"}, "notes_on_the_results": {"notes": ["VASP then ran HSE06 on three of the defect's structures and on the perfect cell, with the atoms held. Those are the states that were stable in r²SCAN or might become so, and the hybrid hasn't tested any other charge. The valence-band top is the perfect cell's highest level, moved by r²SCAN's step from its k-point to the true top, and the gap of 1.1 eV is HSE06's by our DFT code. These values leave out spin–orbit coupling, which narrows the ground state's gap by 0.65 eV.", "As the Fermi level rises through the gap, the defect's charge goes from +1 to 0. (+1/0) is shallow: no deeper state of its electron was found, and a hydrogen-like model with a calculated band mass of 0.21 free-electron masses binds it by under 0.01 eV. No negative state was found to be stable in the gap (though the crossing (+1/−1) lies only 0.23 eV inside the conduction band).", "Counting from the valence-band top, the study from r²SCAN+rVV10's energies, in the same gap, has (+1/0) shallow, under 0.01 eV from the conduction-band bottom by a hydrogen-like model.", "At a charge of +1, it has 1 S at 1.38 Å.", "In HSE06 some of the charge is in a band at a charge of 0, so that state is left out.", "These further numbers aren't settled. A state at a charge of 0 isn't counted, since some of the charge is in a band. If it is counted, then by HSE06's own states, at +1, 0 and −1, (+1/0) lies 0.36 eV inside the conduction band. The energy of so spread an electron depends on the cell. At its one k-point, the perfect crystal's lowest empty level lies 0.53 eV above the conduction-band bottom, and the electron gains up to 0.09 eV by exchange with itself.", "The remaining notes are on the crystal's structure and ground state.", "The crystal lies 23 meV per atom above another structure of this formula, one built by analogy with a form of Bi₂Te₂S, in space group R-3m."]}, "run_times": {"this_property": ["Our DFT code, r²SCAN single point, 2 runs (5 atoms): 7 s (100 k-points) and 9 s (338 k-points) on 4 vCPUs (AMD EPYC).", "Our DFT code, r²SCAN single point with band energies, 2 runs (5 atoms, 200 k-points): 10 s (bands at 7 k-points) and 19 s (bands at 104 k-points) on 4 vCPUs (AMD EPYC).", "Our DFT code, HSE06 single point with band energies (5 atoms, 121 k-points, bands at 5 k-points): 90 s on 16 vCPUs (AMD EPYC).", "Our DFT code, r²SCAN single point with band energies (5 atoms, 144 k-points, bands at 4 k-points): 7 s on 4 vCPUs (AMD EPYC).", "Our DFT code, r²SCAN DFPT Γ-point phonons, permittivity and Born charges with their ground state (5 atoms, 200 k-points, 675-point k-mesh for the density and further k-points of its own for the field's response): 69 s on 16 vCPUs (AMD EPYC).", "pydefect, finite-size charge corrections, 14 runs: 2 to 3 s each on 4 vCPUs, summing to 30 s.", "Its runs, timed or not, include those on the perfect crystal, and the semilocal search for the defect's structures."]}}